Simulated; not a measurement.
{"formula": "MgAl2O4", "space_group": "Fd-3m", "property": "a dopant's or impurity's charge states, levels and formation energy", "of": {"defect": "Zr on Mg's site"}, "series": ["Guests on Mg's site in MgAl2O4 (Fd-3m)", "Zr on Mg's site in different crystals"], "results": {"r²SCAN": {"method": {"name": "r²SCAN supercell at one k-point, searched from several starting structures in PBEsol, corrected for its size, and set against HSE06's band edges, with the energies of the states that are stable or nearly so from a larger supercell of 182 atoms", "program": "VASP 6.6.1 for the supercells and the alignment of the band edges, and our DFT code for the host's permittivities, gap in HSE06 and competing phases, with our own scripts for the search, the relaxations and the size correction", "known_error": "As it's run here, against 33 measured levels of 4d and 5d metals on a site (21 in Si or Ge), this method was 0.18 eV off on average, or 14% of the gap (35% at worst), and mostly too high, where guessing mid-gap is 26% off. Any that it didn't find in the gap (5) count as at its edge. That passed our mark. The tests of the method as it's run here weren't blind: the calculation, and our rules for which values count, were refined after results on those cases had been seen, though nothing was fitted to them. Formation energies were checked only for 8 interstitial 3d metals in Si, and were 0.43 eV (16%) from measured ones on average, and mostly too low.", "formation_energies": "They are VASP's, all lowered by 0.10 eV, which is our DFT code's difference from it on single points at a charge of +2, each with its own elements. That is because VASP's PAW files here are lighter."}, "values": {"host_band_gap_in_HSE06_eV": 7.18, "stable_charges": [2, 1, 0], "further_charges_may_be_stable": true, "transition_levels": [{"charges": "+2/+1", "above_valence_band_eV": 5.35, "below_conduction_band_eV": 1.83}, {"charges": "+1/0", "above_valence_band_eV": 6.53, "below_conduction_band_eV": 0.65}], "formation_energy_with_fermi_level_at_valence_band_top_eV": {"+2": -7.2, "+1": -1.85, "0": 4.68}, "formation_energy_with_fermi_level_in_mid_gap_eV": -0.02, "growth_for_these_energies": {"favours_the_defect": "most", "chemical_potentials_from_elements_at_0_K_eV": {"Zr": -0.87, "Mg": -1.05}, "in_equilibrium_with": ["solid ZrAl₂ from the Materials Project", "solid Al₂O₃ from the Materials Project", "solid ZrO₂ from the Materials Project"]}, "unpaired_electrons": {"+2": 0, "+1": 1, "0": 2}, "capture_of_a_carrier": {"charge_before": 1, "captures": "hole", "zero_phonon_line_eV": 5.35, "relaxation_energy_eV": 1.24, "mean_phonon_energy_meV": 90, "huang_rhys_factor": 13.8, "classical_barrier_to_nonradiative_capture_eV": 3.4, "emission_peak_if_radiative_eV": 4.11, "emission_width_at_300_K_eV": 0.81}}, "bader_charges": {"method": "Bader's partition of r²SCAN's density in our DFT code, on VASP's structures and spins, in units of e. They are usually much smaller than formal charges.", "by_the_cell's_charge": {"+2": {"guest": 2.61, "atom_that_it_replaces": 1.75, "nearest_neighbours": [{"element": "O", "count": 4, "mean_charge": -1.55, "in_the_perfect_crystal": -1.73}]}, "+1": {"guest": 2.13, "atom_that_it_replaces": 1.75, "nearest_neighbours": [{"element": "O", "count": 4, "mean_charge": -1.63, "in_the_perfect_crystal": -1.73}]}, "0": {"guest": 1.59, "atom_that_it_replaces": 1.75, "nearest_neighbours": [{"element": "O", "count": 4, "mean_charge": -1.69, "in_the_perfect_crystal": -1.73}]}}}, "second_code": {"method": "Our DFT code repeated the stable states in r²SCAN as single points on VASP's structures and spins, with its own PAW files and its own energies of the elements. It then searched each for a lower electronic state, with the spin free and the atoms held. The structures, the band edges, any change in a larger supercell and any hydrogen-like estimate are taken from the first calculation, so those aren't checked.", "levels_above_valence_band": {"(+2/+1)": {"VASP_eV": 5.35, "dft_eV": 5.39, "difference_as_percent_of_the_gap": 0.5}, "(+1/0)": {"VASP_eV": 6.53, "dft_eV": 6.53, "difference_as_percent_of_the_gap": 0.0}}, "formation_energy_from_the_elements_in_mid_gap": {"VASP_eV": 0.28, "dft_eV": 0.17, "difference_as_percent": -37.9}, "search_by_charge": {"+2": "It found no state more than 0.05 eV lower.", "+1": "It found no state more than 0.05 eV lower.", "0": "It found no state more than 0.05 eV lower."}}, "g0w0": {"method": "Our DFT code ran G₀W₀ from r²SCAN, without spin–orbit coupling, on the host's own cell, with a k-mesh of 3×3×3, and on the defect's closed shells, with the supercell's 84 sites and one k-point. A closed shell's quasiparticle gives the level with the atoms held, and our own code corrects that for the cell's size, taking its charge as a point. VASP's energy of the relaxation that follows is added where an electron leaves, and subtracted where one arrives. A level that takes several electrons at once is the mean of its steps. These levels weren't converged in the cell's size or checked against measurements, and a d or f level can depend strongly on the functional from which G₀W₀ starts.", "host's_gap_eV": 8.76, "levels": {"(+2/+1)": {"r²SCAN's_level_as_percent_of_HSE06's_gap": 74, "G₀W₀'s_level_above_its_valence_band_eV": 6.01, "as_percent_of_its_gap": 69, "steps": [{"from_charge": 2, "to_charge": 1, "G₀W₀'s_level_with_the_atoms_held_eV": 7.25, "r²SCAN's_relaxation_energy_eV": 1.21, "change_in_a_larger_supercell_eV": -0.03}]}}}}, "HSE06": {"method": {"name": "HSE06 supercell at one k-point, with the atoms relaxed from where r²SCAN left them after a search in PBEsol, and corrected for its size, with r²SCAN's changes of energy in a larger supercell of 182 atoms", "program": "Our DFT code, after the semilocal runs in VASP 6.6.1, with our own scripts for the search, the relaxations and the size correction", "known_error": "As it's run here, against 33 measured levels of 4d and 5d metals on a site (21 in Si or Ge), this method was 0.12 eV off on average, or 10% of the gap (32% at worst), and mostly too high, where guessing mid-gap is 26% off. Any that it didn't find in the gap (6) count as at its edge. That passed our mark. The tests of the method as it's run here weren't blind: the calculation, and our rules for which values count, were refined after results on those cases had been seen, though nothing was fitted to them."}, "values": {"host_band_gap_eV": 7.18, "stable_charges": [2, 1, 0], "further_charges_may_be_stable": true, "transition_levels": [{"charges": "+2/+1", "above_valence_band_eV": 5.26, "below_conduction_band_eV": 1.93}, {"charges": "+1/0", "above_valence_band_eV": 6.49, "below_conduction_band_eV": 0.69}], "capture_of_a_carrier": {"charge_before": 1, "captures": "hole", "zero_phonon_line_eV": 5.26, "relaxation_energy_eV": 1.23, "mean_phonon_energy_meV": 91, "huang_rhys_factor": 13.4, "classical_barrier_to_nonradiative_capture_eV": 3.31, "emission_peak_if_radiative_eV": 4.03, "emission_width_at_300_K_eV": 0.81}}}, "DD-RSH-CAM": {"method": {"name": "DD-RSH-CAM supercell at one k-point, with the atoms relaxed from where r²SCAN left them after a search in PBEsol, and corrected for its size, with r²SCAN's changes of energy in a larger supercell of 182 atoms", "program": "Our DFT code, after the semilocal runs in VASP 6.6.1, with our own scripts for the search, the relaxations and the size correction", "known_error": "As it's run here, against 31 measured levels of 4d and 5d metals on a site (21 in Si or Ge), this method was 0.17 eV off on average, or 13% of the gap (32% at worst), and mostly too high, where guessing mid-gap is 25% off. Any that it didn't find in the gap (6) count as at its edge. That passed our mark. It gave no value for 2 more. The tests of the method as it's run here weren't blind: the calculation, and our rules for which values count, were refined after results on those cases had been seen, though nothing was fitted to them."}, "values": {"host_band_gap_eV": 9.23, "stable_charges": [2, 1, 0], "further_charges_may_be_stable": true, "transition_levels": [{"charges": "+2/+1", "above_valence_band_eV": 6.58, "below_conduction_band_eV": 2.65}, {"charges": "+1/0", "above_valence_band_eV": 7.81, "below_conduction_band_eV": 1.42}], "capture_of_a_carrier": {"charge_before": 1, "captures": "hole", "zero_phonon_line_eV": 6.58, "relaxation_energy_eV": 1.39, "mean_phonon_energy_meV": 92, "huang_rhys_factor": 15.1, "classical_barrier_to_nonradiative_capture_eV": 4.87, "emission_peak_if_radiative_eV": 5.2, "emission_width_at_300_K_eV": 0.87}}}}, "agreement": "The functionals r²SCAN, HSE06 and DD-RSH-CAM agree that this defect can turn positive (a donor level), and that it is stable at a charge of +2, +1 and 0. A level counts here however deep it is, and needn't dope the crystal. Further charges may be stable in each. Of the levels that can be compared, (+1/0) differs most: r²SCAN, HSE06 and DD-RSH-CAM put it 91%, 90% and 85% of the way up their gaps, and differ by 6% of the gap. These results aren't independent: the hybrids start from r²SCAN's structures and spins, or from each other's, and try no other charge, and r²SCAN takes HSE06's band edges.", "formation_energy_from_the_elements_in_mid_gap": {"about": "The guest comes from its element at 0 K, and any atom that it replaces returns to its own, so no compound limits their chemical potentials. The Fermi level is in the middle of HSE06's gap, and each method has its own lowest charge there. The elements have r²SCAN's structures and magnetic orders in each method, but for weak moments and moves worth under 0.05 eV, and any change that r²SCAN found in a larger supercell is added in each. Unless it's noted otherwise, the r²SCAN and rev-vdW-DF2 values are VASP's, shifted by our DFT code's difference from it on single points in r²SCAN. The HSE06 value comes from the same code and supercells as its levels, with no dispersion forces. The rev-vdW-DF2 value comes from single points in VASP on r²SCAN's structures and spins, at each charge within 0.5 eV of the lowest in r²SCAN. HSE06's and rev-vdW-DF2's formation energies haven't been checked against measurements. HSE06's value rests on elemental Zr, and a hybrid is poorly suited to a metal with partly filled d bands.", "r²SCAN": {"program": "VASP, shifted towards our DFT code", "charge": 2, "energy_eV": 0.17}, "HSE06": {"program": "our DFT code", "charge": 2, "energy_eV": 0.16, "by_charge_with_fermi_level_at_valence_band_top_eV": {"+2": -7.03, "+1": -1.77, "0": 4.72}}, "rev-vdW-DF2": {"program": "VASP, shifted towards our DFT code", "charge": 2, "energy_eV": 0.41}, "agreement": {"on_the_sign": "they agree", "spread_eV": 0.25, "spread_as_percent_of_the_mean_size": 101}}, "explaining_quantities": {"about": "These are for the first supercell, and the charges that came out stable, except those whose energy is only an estimate. Each functional relaxes from the last one's structure, and stops once it's predicted to gain under 8 meV more (16 in r²SCAN, after its first step), so distances may be a few hundredths of an Å off its own minimum, or still the last one's. One k-point can split bonds that should be equal, by as much as 6% for a soft centre in a narrow gap, and so a splitting of that size doesn't show a real distortion. A guest's move off its site may be false too. Orbitals are Kohn–Sham ones at the supercell's one k-point, which misses the band edges, and count from that functional's own valence-band top with no correction for the cell's charge, so they aren't transition levels. The nearest atoms needn't all be bonded.", "host_band_edges_on_r²SCAN's_structure_with_the_mean_potentials_aligned": {"r²SCAN": {"valence_band_top_eV": 0.0, "conduction_band_bottom_eV": 6.2}, "HSE06": {"valence_band_top_eV": -0.86, "conduction_band_bottom_eV": 6.32}}, "host_static_permittivity_in_r²SCAN_principal_values": [8.0, 8.0, 8.0], "r²SCAN": {"moments_and_shares": "within VASP's atomic spheres", "nearest_atoms_of_the_replaced_atom_Å": {"O": [1.94, 1.94, 1.94, 1.94]}, "by_charge": {"+2": {"no_atom_moved_in_this_functional": true, "nearest_atoms_Å": {"O": [1.95, 1.95, 1.95, 1.95]}, "guest_off_its_site_Å": 0.0, "largest_move_of_a_host_atom_Å": 0.07, "the_cell's_moment_μB": 0, "highest_filled_orbital": {"eV": -0.09, "percent_on_the_guest": 0}, "lowest_empty_orbital": {"eV": 5.29, "percent_on_the_guest": 85}}, "+1": {"nearest_atoms_Å": {"O": [2.03, 2.03, 2.05, 2.05]}, "guest_off_its_site_Å": 0.05, "largest_move_of_a_host_atom_Å": 0.13, "the_cell's_moment_μB": 1, "moment_on_the_guest_μB": 0.74, "highest_filled_orbital": {"eV": 5.16, "percent_on_the_guest": 86}, "lowest_empty_orbital": {"eV": 5.8, "percent_on_the_guest": 86}}, "0": {"nearest_atoms_Å": {"O": [2.06, 2.06, 2.15, 2.16]}, "guest_off_its_site_Å": 0.17, "largest_move_of_a_host_atom_Å": 0.22, "the_cell's_moment_μB": 2, "moment_on_the_guest_μB": 1.32, "highest_filled_orbital": {"eV": 6.04, "percent_on_the_guest": 86}, "lowest_empty_orbital": {"eV": 6.89, "percent_on_the_guest": 16}}}}, "HSE06": {"moments_and_shares": "Hirshfeld's and Voronoi's, in our DFT code", "nearest_atoms_of_the_replaced_atom_Å": {"O": [1.94, 1.94, 1.94, 1.94]}, "by_charge": {"+2": {"nearest_atoms_Å": {"O": [1.94, 1.94, 1.95, 1.94]}, "guest_off_its_site_Å": 0.0, "largest_move_of_a_host_atom_Å": 0.07, "the_cell's_moment_μB": 0, "highest_filled_orbital": {"eV": -0.1, "percent_on_the_guest": 0}, "lowest_empty_orbital": {"eV": 6.66, "percent_on_the_guest": 64}}, "+1": {"nearest_atoms_Å": {"O": [2.02, 2.02, 2.04, 2.04]}, "guest_off_its_site_Å": 0.04, "largest_move_of_a_host_atom_Å": 0.11, "the_cell's_moment_μB": 1, "moment_on_the_guest_μB": 0.74, "highest_filled_orbital": {"eV": 5.38, "percent_on_the_guest": 67}, "lowest_empty_orbital": {"eV": 7.27, "percent_on_the_guest": 65}}, "0": {"nearest_atoms_Å": {"O": [2.05, 2.05, 2.14, 2.16]}, "guest_off_its_site_Å": 0.16, "largest_move_of_a_host_atom_Å": 0.2, "the_cell's_moment_μB": 2, "moment_on_the_guest_μB": 1.41, "highest_filled_orbital": {"eV": 6.4, "percent_on_the_guest": 66}, "lowest_empty_orbital": {"eV": 7.91, "percent_on_the_guest": 6}}}}, "DD-RSH-CAM": {"moments_and_shares": "Hirshfeld's and Voronoi's, in our DFT code", "nearest_atoms_of_the_replaced_atom_Å": {"O": [1.95, 1.95, 1.95, 1.95]}, "by_charge": {"+2": {"nearest_atoms_Å": {"O": [1.94, 1.94, 1.94, 1.94]}, "guest_off_its_site_Å": 0.0, "largest_move_of_a_host_atom_Å": 0.07, "the_cell's_moment_μB": 0, "highest_filled_orbital": {"eV": -0.1, "percent_on_the_guest": 0}, "lowest_empty_orbital": {"eV": 9.07, "percent_on_the_guest": 64}}, "+1": {"nearest_atoms_Å": {"O": [2.03, 2.03, 2.04, 2.04]}, "guest_off_its_site_Å": 0.03, "largest_move_of_a_host_atom_Å": 0.11, "the_cell's_moment_μB": 1, "moment_on_the_guest_μB": 0.75, "highest_filled_orbital": {"eV": 5.58, "percent_on_the_guest": 68}, "lowest_empty_orbital": {"eV": 9.57, "percent_on_the_guest": 64}}, "0": {"nearest_atoms_Å": {"O": [2.1, 2.11, 2.11, 2.13]}, "guest_off_its_site_Å": 0.03, "largest_move_of_a_host_atom_Å": 0.17, "the_cell's_moment_μB": 2, "moment_on_the_guest_μB": 1.47, "highest_filled_orbital": {"eV": 6.69, "percent_on_the_guest": 69}, "lowest_empty_orbital": {"eV": 10.02, "percent_on_the_guest": 3}}}}}, "structure": {"host": {"relaxed_in": "r²SCAN", "relaxed_by": "our DFT code", "origin_choice": 2, "cell": {"a": 8.085}, "sites": [["Mg", "8a", 0.125, 0.125, 0.125], ["Al", "16d", 0.5, 0.5, 0.5], ["O", "32e", 0.2636, 0.2636, 0.2636]], "starting_structure": "a measured one from the Crystallography Open Database"}, "defect_in_r²SCAN": {"supercell_vectors_Å": [[-8.085, -4.042, 4.042], [-4.042, 4.042, 8.085], [-4.042, 8.085, -4.042]], "the_16_nearest_atoms_from_the_guest_by_charge_Å": {"+2": [["O", 1.13, -1.13, -1.12], ["O", -1.12, -1.13, 1.13], ["O", -1.13, 1.13, -1.13], ["O", 1.13, 1.13, 1.13], ["O", -3.12, 0.89, 0.89], ["O", 0.89, 0.89, -3.12], ["O", -3.12, -0.9, -0.89], ["O", -0.89, 3.12, 0.89], ["O", -0.89, -0.9, -3.12], ["O", 0.89, 3.12, -0.89], ["O", 3.13, -0.89, 0.89], ["O", 0.89, -0.89, 3.13], ["O", -0.9, 0.9, 3.13], ["O", -0.89, -3.13, -0.89], ["O", 3.13, 0.9, -0.9], ["O", 0.9, -3.13, 0.9]], "+1": [["O", 1.14, -1.21, -1.16], ["O", 1.13, 1.22, 1.17], ["O", -1.23, -1.18, 1.15], ["O", -1.23, 1.2, -1.13], ["O", 3.07, 0.89, -0.88], ["O", 3.08, -0.88, 0.9], ["O", 0.85, 0.9, -3.11], ["O", 0.85, -3.12, 0.9], ["O", 0.85, -0.89, 3.13], ["O", -0.94, -0.89, -3.11], ["Al", 3.04, -1.04, -1.02], ["Al", 3.04, 1.04, 1.03], ["O", 0.85, 3.14, -0.88], ["Al", 0.98, -1.02, -3.07], ["O", -0.94, -3.13, -0.89], ["O", -0.94, 0.9, 3.13]], "0": [["O", 1.1, -1.22, -1.24], ["O", 1.09, 1.25, 1.22], ["O", -1.42, -1.14, 1.14], ["O", -1.42, 1.16, -1.14], ["O", 2.96, 0.9, -0.89], ["O", 2.96, -0.88, 0.89], ["Al", 2.94, -1.04, -1.05], ["Al", 2.93, 1.06, 1.04], ["O", 0.75, -3.13, 0.89], ["O", 0.75, -0.89, 3.13], ["Al", 0.89, -3.06, -1.04], ["Al", 0.89, 1.04, 3.06], ["O", 0.74, 0.9, -3.16], ["Al", 0.88, -1.02, -3.08], ["O", 0.74, 3.16, -0.89], ["Al", 0.88, 3.09, 1.03]]}}}, "notes": {"on all the methods": ["Charges from +2 to 0 were calculated, in a supercell of 84 atoms whose images lie 9.9 Å apart. There, at one mean-value k-point, away from Γ, VASP relaxed 22 defect structures with PBEsol, and then, with r²SCAN, the best at each charge that the defect held. A relaxation stops, often at its first step in the second functional, once it is predicted to gain under 4 meV more in the first or 8 meV in the second (16 after its first step), and that gain is counted. One that runs out of steps may have up to 50 meV left. The size correction (after Kumagai and Oba) uses a static permittivity of 8.0. Of the structures in PBEsol, 12 began from random distortions, at charges of +2, +1 and 0. Where PBEsol left other forms near the best there, the lowest few were relaxed in r²SCAN too. That stage found no clearly lower state that is counted. Since the first supercell's size can decide between close structures, one more of them, at a charge of +1, was relaxed in r²SCAN in a larger one too. No clearly lower state came of that.", "Only the nearest neighbours are listed, so longer bonds may be left out.", "Every value leaves out spin–orbit coupling, which in r²SCAN hardly changes the host's gap.", "The host was relaxed with its symmetry kept. On a coarser k-mesh that both codes took, VASP's gap with the supercell's PAW files differs from our DFT code's in HSE06 by −0.018 eV (−0.3%), and in DD-RSH-CAM by −0.079 eV (−0.9%). The conduction-band bottom is set by our DFT code's gap, so depths below it from VASP's cells would change by as much against VASP's own.", "DD-RSH-CAM's share of exact exchange comes from the electronic permittivity in r²SCAN, and wasn't made self-consistent. Fitted to the screening in the random-phase approximation on r²SCAN's bands, its inverse range is 1.50 Å⁻¹.", "The search can still miss a lower structure. In 91 settled defects of a random sample, twelve further random starting structures at each charge that they held lowered the least energy at some Fermi level by over 0.1 eV in 11, in r²SCAN's first supercell. The median of those falls was 0.4 eV (17% of the gap), and the largest 1.9 eV. Counting unstable charges too, 27 of 424 states fell by over 0.1 eV. This record's values include no such further random structures.", "To scale any error here, 0.1 eV is 1.4% of this crystal's gap in HSE06. The tests and other runs of ours that the methods' notes cite mostly used earlier builds of the programs."], "on r²SCAN": ["Aligned by the mean electrostatic potential, HSE06's valence-band top lies 0.86 eV below r²SCAN's, and its conduction-band bottom 0.11 eV above r²SCAN's, whose gap is 6.20 eV with the supercell's settings. Unless it is said below, a deep level stays put while those edges move, so its depth changes by that edge's shift.", "With r²SCAN, VASP also relaxed the states that are stable or nearly so in a larger supercell, of 182 atoms whose images lie 12.8 Å apart, and corrected them likewise. That changed their energies by +0.03 eV at +2, 0.00 eV at +1 and −0.05 eV at 0. The results include those changes, while the structures and the relaxation that follows a capture are the first cell's. Any other charge takes the change of the nearest one that was repeated. Counting from the valence-band top, the first cell alone gave (+2/+1) at 5.38 eV; (+1/0) at 6.58 eV.", "At a charge of +2, it has 4 O at 1.95 Å, where Mg had 4 O at 1.94 Å. At a charge of +1, with one unpaired electron and 92% of the atoms' spin on one Zr, it has 4 O at 2.03 to 2.05 Å, where Mg had 4 O at 1.94 Å. At a charge of 0, with two unpaired electrons and 90% of the atoms' spin on one Zr, it has 4 O at 2.06 to 2.16 Å, where Mg had 4 O at 1.94 Å.", "At a charge of +1 the defect can capture a hole from the valence-band top, which frees 5.35 eV. The atoms then move, by 1.2 amu^½ Å in mass-weighted distance, and give 1.24 eV to phonons, so the emission peaks at 4.11 eV. Of that relaxation, 0.47 eV is the correction for the cell's size, mostly for the ions' polarisation beyond it. The motion and its forces are only those within the cell. By the forces that set off that motion, the phonons' mean energy is 90 meV, and so the Huang–Rhys factor is 14. That makes the band 0.79 eV wide at half its height in the cold, and 0.81 eV at 300 K. The two states' parabolas cross 3.4 eV up, which is the classical barrier to capture without light. Any error in HSE06's gap passes into these energies. Stiff modes rule the phonons' mean energy, so the Huang–Rhys factor is a lower bound. This isn't the light of a transition within Zr's own d or f shells, which wasn't calculated. The hole is taken from its band's edge, though by this method it first traps itself in this crystal, by 0.67 eV, which would lower the zero-phonon line by as much. In our tests of an earlier version of this method in GaN, emission peaks were 0.15 to 0.9 eV too low, or 4 to 26% of its gap.", "Where Zr has a partly filled d or f shell, its levels are less sure, since r²SCAN misplaces such a shell. No run was made at a negative charge, since the search stops where PBEsol shows no level of the defect's own for more electrons, so such a state isn't ruled out.", "O₂ is taken as no richer than at 1000 K and 1 bar, and all else is at 0 K. With the Fermi level less than 3.60 eV above the valence-band top its energy is below zero, so it would form until it had pushed the Fermi level back.", "HSE06 often makes so wide a gap too narrow, by a few tenths of an eV or, in the widest, by over 2 eV, so levels may lie further from one edge or both than is given, and one just inside the true gap may be missed. The edges' error also passes into the formation energies of charged states, and of those with a shallow or localised carrier.", "The chemical potentials rest on energies at 0 K in r²SCAN, by our DFT code, of the elements, the host and any competing phases, each relaxed within its symmetry and searched for lower magnetic states in small cells. Those phases were picked from lists of known and predicted crystals by earlier calculations and learned potentials' estimates, so one may have been missed. Unmeasured cells that seem to be only the host with a little of the guest weren't counted."], "on HSE06": ["Our DFT code then relaxed the perfect cell and three of the defect's structures in HSE06, on the same lattice. The perfect cell's atoms hardly moved. The valence-band top and the gap of 7.18 eV are HSE06's by our DFT code for the crystal's own cell, whose atoms were relaxed likewise, but on a k-mesh and with its symmetry kept. That hardly changed the gap.", "At each structure's end our DFT code searched for a lower electronic state, with the net spin free. The atoms were held in that search, so it can miss a state that is lower only once they have moved. For the states that count it found none more than 0.03 eV lower.", "With r²SCAN, VASP also relaxed the states that are stable or nearly so in a larger supercell, of 182 atoms whose images lie 12.8 Å apart, and corrected them likewise. That changed their energies by +0.03 eV at +2, 0.00 eV at +1 and −0.05 eV at 0. HSE06 wasn't run in that cell, and its energies at those charges are given the same changes. Any other charge takes the change of the nearest one that was repeated.", "As the Fermi level rises through the gap, the defect's charge goes from +2 to +1, then 0. (+2/+1) lies 5.26 eV above the valence-band top and 1.93 eV below the conduction-band bottom. (+1/0) lies 6.49 eV above the valence-band top and 0.69 eV below the conduction-band bottom. No negative state was found to be stable in the gap.", "Counting from the valence-band top, the study from r²SCAN's energies, in the same gap, has (+2/+1) at 5.35 eV; (+1/0) at 6.53 eV.", "At a charge of +2, it has 4 O at 1.94 Å, where Mg had 4 O at 1.94 Å. At a charge of +1, with one unpaired electron and 75% of the atoms' spin on one Zr, it has 4 O at 2.03 Å, where Mg had 4 O at 1.94 Å. At a charge of 0, with two unpaired electrons and 71% of the atoms' spin on one Zr, it has 4 O at 2.05 to 2.16 Å, where Mg had 4 O at 1.94 Å.", "The defect's own relaxation in HSE06 gained 0.01 eV at +2, 0.02 eV at +1 and 0.01 eV at 0.", "At a charge of +1 the defect can capture a hole from the valence-band top, which frees 5.26 eV. The atoms then move, by 1.1 amu^½ Å in mass-weighted distance, and give 1.23 eV to phonons, so the emission peaks at 4.03 eV. Of that relaxation, 0.48 eV is the correction for the cell's size, mostly for the ions' polarisation beyond it. The motion and its forces are only those within the cell. By the forces that set off that motion, the phonons' mean energy is 91 meV, and so the Huang–Rhys factor is 13. That makes the band 0.79 eV wide at half its height in the cold, and 0.81 eV at 300 K. The two states' parabolas cross 3.3 eV up, which is the classical barrier to capture without light. Any error in HSE06's gap passes into these energies. Stiff modes rule the phonons' mean energy, so the Huang–Rhys factor is a lower bound. This isn't the light of a transition within Zr's own d or f shells, which wasn't calculated. This hybrid's light, as it's calculated here, wasn't checked against measurement.", "Where Zr has a partly filled d or f shell, its levels are less sure, since its starting structures and spins come from semilocal functionals, and a hybrid too can misplace such a shell. No run was made at a negative charge, since the search stops where PBEsol shows no level of the defect's own for more electrons, so such a state isn't ruled out.", "HSE06 often makes so wide a gap too narrow, by a few tenths of an eV or, in the widest, by over 2 eV, so levels may lie further from one edge or both than is given, and one just inside the true gap may be missed."], "on DD-RSH-CAM": ["Our DFT code then relaxed the perfect cell and three of the defect's structures in DD-RSH-CAM, on the same lattice. The perfect cell's atoms moved by up to 0.01 Å, which gained 0.05 eV, and the defect's structures were given the same moves beforehand. The valence-band top and the gap of 9.24 eV are DD-RSH-CAM's by our DFT code for the crystal's own cell, whose atoms were relaxed likewise, but on a k-mesh and with its symmetry kept. That narrowed the gap by 0.02 eV. DD-RSH-CAM's share of exact exchange falls from 100% at short range to 34% at long range, which is the inverse of the crystal's electronic permittivity, and is half way between at 0.3 Å.", "At each structure's end our DFT code searched for a lower electronic state, with the net spin free. The atoms were held in that search, so it can miss a state that is lower only once they have moved. For the states that count it found none more than 0.03 eV lower.", "With r²SCAN, VASP also relaxed the states that are stable or nearly so in a larger supercell, of 182 atoms whose images lie 12.8 Å apart, and corrected them likewise. That changed their energies by +0.03 eV at +2, 0.00 eV at +1 and −0.05 eV at 0. DD-RSH-CAM wasn't run in that cell, and its energies at those charges are given the same changes. Any other charge takes the change of the nearest one that was repeated.", "As the Fermi level rises through the gap, the defect's charge goes from +2 to +1, then 0. (+2/+1) lies 6.58 eV above the valence-band top and 2.65 eV below the conduction-band bottom. (+1/0) lies 7.81 eV above the valence-band top and 1.42 eV below the conduction-band bottom. No negative state was found to be stable in the gap.", "Counting from the valence-band top, the study from r²SCAN's energies, in HSE06's gap of 7.2 eV, has (+2/+1) at 5.35 eV; (+1/0) at 6.53 eV. That puts (+2/+1) 1.83 eV and (+1/0) 0.65 eV below HSE06's conduction-band bottom.", "At a charge of +2, it has 4 O at 1.94 Å, where Mg had 4 O at 1.95 Å. At a charge of +1, with one unpaired electron and 76% of the atoms' spin on one Zr, it has 4 O at 2.04 Å, where Mg had 4 O at 1.95 Å. At a charge of 0, with two unpaired electrons and 74% of the atoms' spin on one Zr, it has 4 O at 2.10 to 2.13 Å, where Mg had 4 O at 1.95 Å.", "The defect's own relaxation in DD-RSH-CAM gained 0.03 eV at +2, 0.03 eV at +1 and 0.08 eV at 0.", "At a charge of +1 the defect can capture a hole from the valence-band top, which frees 6.58 eV. The atoms then move, by 1.2 amu^½ Å in mass-weighted distance, and give 1.39 eV to phonons, so the emission peaks at 5.20 eV. Of that relaxation, 0.51 eV is the correction for the cell's size, mostly for the ions' polarisation beyond it. The motion and its forces are only those within the cell. By the forces that set off that motion, the phonons' mean energy is 92 meV, and so the Huang–Rhys factor is 15. That makes the band 0.84 eV wide at half its height in the cold, and 0.87 eV at 300 K. The two states' parabolas cross 4.9 eV up, which is the classical barrier to capture without light. Any error in DD-RSH-CAM's gap passes into these energies. Stiff modes rule the phonons' mean energy, so the Huang–Rhys factor is a lower bound. This isn't the light of a transition within Zr's own d or f shells, which wasn't calculated. This hybrid's light, as it's calculated here, wasn't checked against measurement.", "Where Zr has a partly filled d or f shell, its levels are less sure, since its starting structures and spins come from semilocal functionals, and a hybrid too can misplace such a shell. No run was made at a negative charge, since the search stops where PBEsol shows no level of the defect's own for more electrons, so such a state isn't ruled out.", "In our tests on oxides of Zn, Cd or main-group metals, DD-RSH-CAM's gap was usually wider than the measured one, in nine of them by 0.7 eV on average. So this gap may be too wide, and levels may lie nearer one edge or both than is given."]}, "run_times": ["HSE06 single point, with a search for lower states, in our DFT code, 2 runs (84 atoms): 78 to 163 s each on 8 vCPUs (AMD EPYC).", "HSE06 relaxation, with a search for lower states, in our DFT code, 4 runs (84 atoms): 75 to 997 s each on 8 vCPUs (AMD EPYC).", "HSE06 band edges of the host in our DFT code (14 atoms): 12 s on 16 vCPUs (AMD EPYC).", "HSE06 relaxation of the host's own cell in our DFT code (14 atoms): 20 s on 8 vCPUs (AMD EPYC).", "HSE06 band edges of the host in our DFT code (14 atoms): 80 s on 8 vCPUs (Intel Xeon).", "DD-RSH-CAM single point, with a search for lower states, in our DFT code, 2 runs (84 atoms): 127 to 335 s each on 8 vCPUs (AMD EPYC).", "DD-RSH-CAM relaxation, with a search for lower states, in our DFT code, 4 runs (84 atoms): 305 to 4,330 s each on 8 vCPUs (AMD EPYC, Intel Xeon).", "DD-RSH-CAM band edges of the host in our DFT code (14 atoms): 18 s on 16 vCPUs (AMD EPYC).", "DD-RSH-CAM relaxation of the host's own cell in our DFT code (14 atoms): 108 s on 8 vCPUs (Intel Xeon).", "DD-RSH-CAM band edges of the host in our DFT code (14 atoms): 52 s on 8 vCPUs (AMD EPYC).", "HSE06 single point of a reference in our DFT code, 2 runs (2 atoms): 24 to 41 s each on 8 vCPUs (AMD EPYC).", "r²SCAN single point, with a search for lower states, in our DFT code, 4 runs (84 atoms): 34 to 83 s each on 8 vCPUs (AMD EPYC).", "r²SCAN single point of a reference in our DFT code, 2 runs (2 atoms): 4 to 8 s each on 8 vCPUs (AMD EPYC).", "G₀W₀ of the host in our DFT code (14 atoms): 7 s on 16 vCPUs (AMD EPYC).", "G₀W₀ of a doped supercell in our DFT code (84 atoms): 50 s on 16 vCPUs (Intel Xeon)."]}